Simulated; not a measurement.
{"formula": "Mg4ZnO5", "space_group": "C2/m", "property": "point defect", "of": {"defect": "interstitial Zn"}, "method": {"name": "r²SCAN supercell at one k-point, searched from several starting structures in PBEsol, corrected for its size, and set against HSE06's band edges", "program": "VASP 6.6.1, with our DFT code for the band edges and the permittivity, and pydefect 0.10.1 for the correction", "known_error": "This sort of defect wasn't checked systematically, but donors' levels deeper than 0.1 eV were 0.4 eV from measured ones on average, and anion vacancies' 0.6 eV; formation energies were 0.5 eV off for Schottky and Frenkel pairs, nearly all in halides, and a like calculation of neutral oxygen vacancies was 0.8 eV off."}, "notes": ["Charges from +2 to 0 were calculated, in a supercell of 100 atoms whose images lie 9.9 Å apart. There, at one mean-value k-point, away from Γ, VASP relaxed seven defect structures with PBEsol, and then, with r²SCAN, the best at each charge that the defect held. A relaxation stops, often at its first step in the second functional, once it is predicted to gain under 4 meV more in the first or 8 meV in the second, and that gain is counted. One that runs out of steps may have up to 50 meV left. The size correction (after Kumagai and Oba) uses a static permittivity of 11.5 to 12.3 by axis.", "O₂ is taken as no richer than at 1000 K and 1 bar, and all else is at 0 K.", "The remaining notes are on the crystal's structure and ground state.", "The gap in r²SCAN is typically 20 to 30% too narrow, by our tests."], "caution": "Some of these results are doubtful; see the notes after them.", "structure": {"cell": {"a": 9.89, "b": 2.984, "c": 7.304, "beta": 119.53}, "sites": [["Mg", "4i", 0.2017, 0, 0.7996], ["Mg", "4i", 0.4016, 0, 0.602], ["Zn", "2a", 0, 0, 0], ["O", "2c", 0, 0, 0.5], ["O", "4i", 0.2013, 0, 0.303], ["O", "4i", 0.3974, 0, 0.1022]], "relaxed_in": "r²SCAN", "starting_structure": "a calculated one from the Alexandria database"}, "values": {"host_band_gap_eV": 5.4, "stable_charges": [2, 1, 0], "further_charges_may_be_stable": true, "transition_levels": [{"charges": "+2/+1", "above_valence_band_eV": 3.84, "below_conduction_band_eV": 1.56}, {"charges": "+1/0", "above_valence_band_eV": 4.33, "below_conduction_band_eV": 1.07}], "formation_energy_with_fermi_level_at_valence_band_top_eV": {"+2": 0.19, "+1": 4.03, "0": 8.36}, "formation_energy_with_fermi_level_in_mid_gap_eV": 5.59, "growth_for_these_energies": {"favours_the_defect": "most", "chemical_potentials_from_elements_at_0_K_eV": {"Zn": 0.0}, "in_equilibrium_with": ["the phases into which the crystal would decompose, in its place", "elemental Zn"]}, "opposite_growth": {"chemical_potentials_from_elements_at_0_K_eV": {"Zn": -2.17}, "in_equilibrium_with": ["the phases into which the crystal would decompose, in its place", "O₂ gas at 1000 K and 1 bar", "solid ZnO from the Materials Project"], "adds_to_formation_energy_eV": 2.17}, "unpaired_electrons": {"+2": 0, "+1": 1, "0": 0}, "capture_of_a_carrier": {"charge_before": 1, "captures": "hole", "zero_phonon_line_eV": 3.84, "relaxation_energy_eV": 1.23, "mean_phonon_energy_meV": 71, "huang_rhys_factor": 17.2, "classical_barrier_to_nonradiative_capture_eV": 1.39, "emission_peak_if_radiative_eV": 2.61, "emission_width_at_300_K_eV": 0.74}}, "ground_state": {"method": "r²SCAN", "program": "our DFT code", "energy_above_hull_meV_per_atom": 18, "magnetic_order": "none"}, "notes_on_the_results": {"notes": ["Aligned by the mean electrostatic potential, HSE06's valence-band top lies 0.93 eV below r²SCAN's, and its conduction-band bottom 0.14 eV above r²SCAN's, whose gap is 4.33 eV with the supercell's settings. Unless it is said below, a deep level stays put while those edges move, so its depth changes by that edge's shift.", "At a charge of +2, it has 4 O at 1.85 to 2.09 Å and 1 Zn at 2.23 Å, and one Zn atom has moved 0.8 Å away from it. At a charge of +1, with one unpaired electron and 48% of the atoms' spin on two Zn, it has 3 O at 1.90 Å and 1 Zn at 2.11 Å, and one Zn atom has moved 1.0 Å away from it. At a charge of 0, it has 3 O at 1.95 Å and 1 Zn at 2.02 Å, and one Zn atom has moved 1.0 Å away from it.", "These energies put the crystal 18 meV per atom above its competing phases of other formulas, which is within the functional's error, so it is taken as level with them, which narrows the chemical potentials' range or fixes them.", "At a charge of +1 the defect can capture a hole from the valence-band top, which frees 3.84 eV. The atoms then move, by 4.2 amu^½ Å in mass-weighted distance, and give 1.23 eV to phonons, so the emission peaks at 2.61 eV. Of that relaxation, 0.43 eV is the correction for the cell's size, mostly for the ions' polarisation beyond it. The motion and its forces are only those within the cell. By the forces that set off that motion, the phonons' mean energy is 71 meV, and so the Huang–Rhys factor is 17. That makes the band 0.70 eV wide at half its height in the cold, and 0.74 eV at 300 K. The two states' parabolas cross 1.4 eV up, which is the classical barrier to capture without light. Any error in HSE06's gap passes into these energies. Stiff modes rule the phonons' mean energy, so the Huang–Rhys factor is a lower bound. The hole is taken from its band's edge, though by this method it first traps itself in this crystal, by 0.56 eV, which would lower the zero-phonon line by as much. In our tests in GaN, this method's emission peaks were 0.15 to 0.9 eV too low.", "No run was made at a negative charge, since the search stops where PBEsol shows no level of the defect's own for more electrons, so such a state isn't ruled out.", "Each charge's spin was chosen at a k-point that splits degenerate levels, and in PBEsol unless another came close there, so a higher one may be the true one. Only its likeliest places were calculated, so a lower one may have been missed. Only the nearest neighbours are listed, so longer bonds may be left out. HSE06 often makes so wide a gap too narrow, by a few tenths of an eV or, in the widest, by over 2 eV, so levels may lie further from one edge or both than is given, and one just inside the true gap may be missed. The edges' error also passes into the formation energies of charged states, and of those with a shallow or localised carrier."]}, "run_times": {"this_property": ["Our DFT code, r²SCAN single point (10 atoms, 108 k-points): 5 s on 4 vCPUs (Intel Xeon 6975P-C).", "Our DFT code, HSE06 single point with band energies (10 atoms, 81 k-points, bands at 4 k-points): 25 s on 16 vCPUs (AMD EPYC).", "Our DFT code, r²SCAN single point with band energies (10 atoms, 225 k-points, bands at 4 k-points): 6 s on 4 vCPUs (AMD EPYC 9R45).", "Our DFT code, r²SCAN DFPT Γ-point phonons, permittivity and Born charges with their ground state (10 atoms, 108 k-points, further k-points of its own for the field's response): 68 s on 4 vCPUs (Intel Xeon Platinum 8488C).", "pydefect, finite-size charge corrections, 9 runs: 2 to 3 s each on 4 vCPUs (AMD EPYC), summing to 19 s.", "Its runs, timed or not, include those on the perfect crystal, and any on an element, but not those behind its hull of competing phases."]}}